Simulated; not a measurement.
{"material": "amorphous Hf₅₅Al₄₅ oxide", "family": "amorphous high-κ oxides", "design": {"base": "Hf", "second": "Al", "second_percent": 45, "third": null, "third_percent": 0, "fourth": null, "fourth_percent": 0, "nitrogen": 0}, "nominal_atomic_percent": {"Al": 16.22, "Hf": 19.82, "O": 63.96}, "method": "One cell of this glass, which learned potentials quenched from the melt and DFT then relaxed. One cell's values scatter about the glass's. Springs kept the hot anions from pairing. So fast a quench leaves more disorder than a real glass has, and the composition may really crystallise or unmix. VASP then calculated the cells in r²SCAN+rVV10 at one k-point, without spin. A cell counts as relaxed if no force is over 0.15 eV/Å. A learned potential proposes how the ions follow a strain or a field, and directions in which it slides are pinned. That can leave one cell's modulus a fifth too high. The moduli are Voigt's averages, an upper bound. Neighbours are counted within 1.32 times the cation's usual distance to its three nearest anions, and their means are over the cations. The mean bond length averages each kind of bond's median. The formation energy is from the elements' crystals and molecules, whose runs had their own cutoff and k-meshes, with no correction. The electrons' responses are plain r²SCAN's. The spectrum is of independent electrons on a finer mesh, with the empty bands raised by HSE06's shift. Tauc's line is fitted where α is 30,000 to 200,000 per cm, and no gap is given where it ends well below the cells' lowest transitions. The index is at 633 nm, from ε∞ in a finite field, with that spectrum's dispersion.", "check_against_measurements": {"summary": "Against measurements on dense films and bulk glasses of oxides and oxynitrides, this method's mean error, and its root-mean-square error in a change, were: density 1% low and 5% (45 cases); Young's modulus 18% low and 21% (29 cases); index 1% high and 3% (34 cases); dielectric constant κ 3% low and 37% (76 cases); Tauc gap 13% low and 23% (31 cases, and 1 with no value). Over amorphous materials of all sorts, they were 1% high and 2% for 50 bond lengths, and 1% high and 13% for 53 coordination numbers. No formation energy or thermal conductivity was compared.", "properties": {"density": {"bar": "met", "least_change_taken_as_resolved": "12%"}, "Young's modulus": {"bar": "missed, with an error in a change of 21% (23% among films), against a bar of 11% and 64% for predicting no change", "least_change_taken_as_resolved": "26%"}, "refractive index": {"bar": "missed, with an error in a change of 4.1% among films, against a bar of 3.5% and 19% for predicting no change", "least_change_taken_as_resolved": "7%"}, "dielectric constant κ": {"bar": "missed, with an error in a change of 37% (45% among films), against a bar of 15% and 90% for predicting no change", "least_change_taken_as_resolved": "57%"}, "Tauc gap": {"bar": "missed, with an error in a change of 23%, against a bar of 9% and 39% for predicting no change", "least_change_taken_as_resolved": "26%"}, "mean bond length": {"bar": "missed, with an error in a change of 2.7% among films, against a bar of 2% and 22% for predicting no change", "least_change_taken_as_resolved": "4%"}, "mean coordination number": {"bar": "missed, with an error in a change of 13% (15% among films), against a bar of 10% and 69% for predicting no change", "least_change_taken_as_resolved": "17%"}}}, "atoms_in_the_cell": {"Al": 16, "Hf": 19, "O": 62}, "density_g_per_cm3": 7.297, "youngs_modulus_gpa": 175.206, "mean_coordination": 5.714, "mean_bond_length_angstrom": 1.999, "formation_energy_ev_per_atom": -3.507, "bulk_modulus_gpa": 162.11, "shear_modulus_gpa": 66.373, "failures": [], "structure_from_the_learned_potential": {"cubic_cell_side_angstrom": 10.324, "positions_angstrom": {"Al": [[5.332, 7.816, 5.796], [9.213, 9.659, 3.46], [8.003, 3.002, 6.342], [1.957, 2.885, 2.141], [9.129, 4.707, 0.978], [8.291, 7.604, 5.04], [1.2, 0.926, 4.412], [0.195, 1.705, 8.864], [0.46, 3.554, 6.059], [7.0, 8.914, 0.504], [4.806, 1.721, 2.06], [4.414, 5.145, 7.409], [8.984, 1.336, 1.123], [5.943, 5.203, 10.136], [8.638, 3.856, 8.784], [3.731, 9.272, 3.192]], "Hf": [[1.696, 9.032, 7.924], [7.341, 6.871, 8.421], [6.845, 1.471, 9.302], [10.19, 7.975, 0.228], [5.989, 6.689, 3.036], [4.063, 7.929, 0.123], [5.008, 3.647, 4.412], [2.714, 6.638, 4.929], [1.592, 0.043, 1.447], [3.3, 2.008, 6.793], [6.282, 0.54, 4.505], [3.081, 5.352, 1.931], [1.496, 5.146, 9.363], [0.054, 6.025, 3.434], [4.993, 9.75, 7.878], [7.964, 3.432, 3.432], [3.693, 2.795, 9.878], [8.766, 10.153, 6.58], [10.295, 6.37, 6.785]], "O": [[1.621, 2.238, 5.581], [6.049, 7.961, 7.455], [4.039, 3.889, 6.246], [2.178, 3.823, 0.57], [7.198, 3.058, 7.961], [7.792, 9.369, 4.777], [3.968, 5.377, 3.906], [10.184, 9.321, 1.803], [9.341, 3.375, 4.985], [9.463, 7.895, 3.702], [9.155, 6.053, 5.193], [2.566, 6.473, 0.209], [2.007, 2.156, 8.558], [5.482, 9.473, 9.931], [7.679, 4.857, 10.191], [3.683, 3.028, 2.824], [3.551, 8.354, 8.516], [6.63, 6.988, 4.944], [0.053, 0.084, 7.881], [0.339, 1.21, 0.312], [4.453, 6.86, 1.827], [0.96, 1.632, 2.809], [1.331, 4.447, 2.735], [5.496, 2.068, 0.436], [10.216, 6.247, 1.119], [8.658, 5.46, 7.79], [1.151, 5.344, 5.167], [2.269, 10.058, 3.674], [6.191, 2.25, 3.228], [6.825, 3.824, 5.284], [8.81, 3.04, 1.622], [6.3, 4.735, 2.944], [8.77, 8.044, 6.815], [7.11, 0.047, 7.917], [10.095, 4.231, 9.816], [0.976, 4.73, 7.426], [4.148, 6.575, 6.406], [4.322, 7.961, 4.218], [3.072, 1.488, 1.066], [8.32, 8.073, 9.819], [1.937, 6.929, 3.1], [3.236, 9.098, 1.503], [4.599, 4.458, 0.588], [5.872, 5.339, 8.333], [3.009, 10.306, 7.043], [5.982, 6.999, 10.139], [7.719, 0.222, 0.435], [10.145, 0.005, 4.969], [1.429, 9.191, 9.981], [0.591, 7.088, 8.733], [4.721, 1.562, 8.336], [1.48, 7.777, 6.308], [9.702, 2.773, 7.384], [4.684, 1.703, 5.277], [5.013, 0.118, 2.899], [3.327, 4.493, 8.637], [8.491, 0.838, 2.868], [6.959, 8.12, 2.082], [8.718, 5.181, 2.698], [8.741, 2.111, 9.569], [5.326, 9.62, 5.841], [7.704, 1.364, 5.736]]}}, "structure_relaxed_by_dft": {"cubic_cell_side_angstrom": 10.309, "positions_angstrom": {"Al": [[5.333, 7.799, 5.789], [9.203, 9.624, 3.461], [7.992, 3.002, 6.333], [1.942, 2.87, 2.13], [9.12, 4.691, 0.974], [8.282, 7.579, 5.047], [1.195, 0.919, 4.412], [0.188, 1.706, 8.862], [0.462, 3.541, 6.057], [6.988, 8.898, 0.495], [4.803, 1.732, 2.059], [4.404, 5.147, 7.402], [8.957, 1.333, 1.134], [5.939, 5.204, 10.129], [8.617, 3.84, 8.771], [3.739, 9.269, 3.186]], "Hf": [[1.698, 9.023, 7.912], [7.346, 6.861, 8.404], [6.826, 1.455, 9.288], [10.182, 7.961, 0.227], [5.97, 6.698, 3.035], [4.061, 7.919, 0.121], [4.992, 3.654, 4.403], [2.7, 6.657, 4.913], [1.595, 0.036, 1.448], [3.309, 2.01, 6.77], [6.3, 0.537, 4.478], [3.078, 5.334, 1.927], [1.486, 5.137, 9.359], [0.055, 6.001, 3.43], [4.979, 9.734, 7.848], [7.935, 3.47, 3.435], [3.685, 2.786, 9.858], [8.75, 10.139, 6.584], [10.293, 6.358, 6.778]], "O": [[1.62, 2.227, 5.576], [6.039, 7.949, 7.447], [4.039, 3.892, 6.239], [2.168, 3.817, 0.568], [7.177, 3.047, 7.949], [7.785, 9.342, 4.793], [3.943, 5.373, 3.9], [10.176, 9.288, 1.81], [9.336, 3.385, 4.976], [9.45, 7.869, 3.706], [9.146, 6.029, 5.189], [2.565, 6.469, 0.201], [2.002, 2.153, 8.554], [5.479, 9.474, 9.901], [7.671, 4.853, 10.176], [3.673, 3.034, 2.817], [3.542, 8.345, 8.498], [6.626, 6.962, 4.942], [0.053, 0.084, 7.876], [0.334, 1.207, 0.324], [4.443, 6.84, 1.815], [0.949, 1.619, 2.81], [1.307, 4.43, 2.727], [5.483, 2.066, 0.434], [10.222, 6.216, 1.09], [8.653, 5.439, 7.786], [1.167, 5.339, 5.164], [2.279, 10.045, 3.68], [6.183, 2.262, 3.219], [6.817, 3.828, 5.276], [8.798, 3.035, 1.638], [6.267, 4.739, 2.943], [8.758, 8.016, 6.819], [7.105, 0.043, 7.892], [10.079, 4.202, 9.798], [0.968, 4.71, 7.419], [4.136, 6.573, 6.393], [4.337, 7.945, 4.189], [3.056, 1.495, 1.075], [8.315, 8.063, 9.805], [1.922, 6.923, 3.081], [3.245, 9.088, 1.501], [4.587, 4.457, 0.577], [5.864, 5.34, 8.324], [3.007, 10.296, 7.027], [5.987, 7.004, 10.132], [7.707, 0.217, 0.43], [10.131, 10.304, 4.963], [1.436, 9.184, 9.969], [0.596, 7.083, 8.718], [4.714, 1.56, 8.318], [1.479, 7.774, 6.293], [9.679, 2.758, 7.373], [4.686, 1.703, 5.264], [5.01, 0.132, 2.888], [3.316, 4.487, 8.622], [8.452, 0.8, 2.866], [6.937, 8.137, 2.091], [8.682, 5.205, 2.672], [8.722, 2.101, 9.564], [5.319, 9.6, 5.812], [7.697, 1.367, 5.721]]}}, "run_times": ["melt and quench on the learned potential PET-MAD-S 1.6, 4 runs (97 to 100 atoms): 4,028 to 4,944 s each on 4 vCPUs (AMD EPYC, Intel Xeon).", "r²SCAN+rVV10 relaxation in VASP, 6 runs (97 to 100 atoms): 232 to 399 s each on 16 vCPUs (AMD EPYC, Intel Xeon).", "r²SCAN response to a field in VASP, 4 runs (97 to 100 atoms): 766 to 1,595 s each on 16 vCPUs (AMD EPYC, Intel Xeon).", "r²SCAN+rVV10 force constants in VASP, 4 runs (97 to 100 atoms): 550 to 874 s each on 16 vCPUs (AMD EPYC, Intel Xeon).", "r²SCAN+rVV10 elastic constants in VASP, 6 runs (97 to 100 atoms): 650 to 1,843 s each on 16 vCPUs (AMD EPYC, Intel Xeon).", "HSE06 levels in VASP, 4 runs (97 to 100 atoms): 132 to 432 s each on 16 vCPUs (AMD EPYC, Intel Xeon).", "r²SCAN optical spectrum in VASP, 4 runs (97 to 100 atoms): 400 to 809 s each on 16 vCPUs (AMD EPYC, Intel Xeon).", "melt and quench on the learned potential PET-MAD-S 1.6 (with VASP's single points, to correct its pressure), 2 runs (97 to 100 atoms): 3,298 to 6,639 s each on 4 vCPUs (AMD EPYC, Intel Xeon)."]}